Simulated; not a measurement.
{"formula": "Ba3IrO6", "space_group": "C2/m", "property": "dielectric response", "method": {"name": "PBEsol+U (U = 2.5 eV on Ir) perturbation theory, at 0 K, in its magnetic order", "program": "dft", "known_error": "In our tests of PBEsol on magnetic insulators, nearly all with a U, the electronic permittivity was typically 17% above the measured one (17 crystals, whose mean errors ran from 5 to 40%), and the static one typically 15% off, mostly too high, and at worst by about 43% (19, many measured at room temperature), but no tested crystal had a moment on a 4d or 5d metal."}, "notes": ["The indices and the reflectance, at normal incidence, hold well below the gap and above the vibrations, and the polarisability is by Clausius and Mossotti's relation. A single permittivity is a mean over directions, and the single index and the reflectance follow from the mean electronic permittivity. The principal indices are listed lowest first, and the birefringence is their spread.", "Tensors have x along a and y in the plane of a and b, and a Born tensor is that of the atom at its site's listed position, with a row for each direction of the field. An element's sites are numbered in the structure's order.", "The listed frequencies are harmonic, at Γ and transverse, with each degenerate set given once. Stability away from Γ wasn't calculated.", "The values leave out spin–orbit coupling.", "The remaining notes are on the crystal's structure and ground state.", "With spin–orbit coupling a gap in r²SCAN is usually too narrow, so it needn't be nearer the real one than the gap without.", "The magnetic orders were compared without spin–orbit coupling, which is strong on Ir, and can change which is lowest.", "r²SCAN can choose the wrong magnetic order, or give one to a crystal that really has none."], "caution": "Some of these results are doubtful; see the notes after them.", "values": {"static_permittivity": 22.5, "electronic_permittivity": 6.71, "ionic_permittivity": 15.7, "refractive_index": 2.59, "principal_refractive_indices": [2.509, 2.551, 2.709], "birefringence": 0.2, "reflectance_below_the_gap": 0.196, "electronic_polarisability_Å3_per_formula_unit": 25.7, "static_permittivity_tensor": [[23.9, 0, 1.4], [0, 25.3, 0], [1.4, 0, 18.2]], "electronic_permittivity_tensor": [[7.14, 0, 0.41], [0, 6.51, 0], [0.41, 0, 6.5]], "born_charges_e": [{"site": "Ba1", "mean": 3.69, "tensor": [[3.47, 0, -0.61], [0, 3.43, 0], [0.63, 0, 4.18]]}, {"site": "Ba2", "mean": 2.75, "tensor": [[2.74, 0, 0.12], [0, 2.89, 0], [-0.16, 0, 2.62]]}, {"site": "Ir", "mean": 6.41, "tensor": [[6.78, 0, -0.08], [0, 6.42, 0], [0.48, 0, 6.02]]}, {"site": "O1", "mean": -2.59, "tensor": [[-2.83, 0, -1.33], [0, -1.58, 0], [-1.43, 0, -3.35]]}, {"site": "O2", "mean": -2.6, "tensor": [[-2.52, 1.04, 0.78], [0.99, -3.12, -0.86], [0.52, -0.71, -2.18]]}], "infrared_active_frequencies_cm-1": [90, 104, 112, 125, 129, 149, 221, 267, 285, 313, 321, 345, 527, 543, 558], "permittivity_that_each_adds": [2.89, 1.61, 0.69, 2.44, 1.81, 1.68, 0.05, 0.01, 0.0, 0.73, 0.81, 0.72, 0.85, 0.78, 0.66], "other_optical_frequencies_cm-1": [70, 96, 100, 108, 143, 194, 342, 348, 364, 543, 547, 710], "highest_polar_longitudinal_frequency_cm-1": 656}, "structure": {"cell": {"a": 10.491, "b": 6.074, "c": 6.325, "beta": 123.43}, "sites": [["Ba", "2a", 0, 0, 0], ["Ba", "4i", 0.2413, 0, 0.727], ["Ir", "2d", 0, 0.5, 0.5], ["O", "4i", 0.2924, 0, 0.2045], ["O", "8j", 0.054, 0.2756, 0.3451]], "relaxed_in": "r²SCAN", "starting_structure": "a calculated one from the Open Quantum Materials Database"}, "ground_state": {"method": "r²SCAN", "program": "dft", "energy_above_hull_meV_per_atom": 0, "magnetic_order": "antiferromagnetic"}, "notes_on_the_results": {"notes": ["Perturbation theory here doesn't take r²SCAN with spin, so the crystal was relaxed again in PBEsol+U, with a U of 2.5 eV on Ir. These results are for that crystal, and the structure that is given is the one from which it began. The new cell is 2.5% smaller, and its gap on the k-mesh is 0.59 eV.", "Of the 15.7 that the ions add to the mean permittivity, 2.89 comes from the vibration at 90 cm⁻¹ (kinetic energy 68% Ba, 18% Ir and 14% O), 2.44 from that at 125 cm⁻¹ (64% Ba, 19% Ir and 17% O) and 1.81 from that at 129 cm⁻¹ (68% Ba, 18% O and 14% Ir). The polar vibrations' mean frequency, weighted by what each adds and taken over inverse squares, is 130 cm⁻¹.", "The lowest optical vibration's kinetic energy is 70% Ba and 30% O, and the highest one's 100% O.", "With so narrow a gap the electronic permittivity can be far off.", "The structure's symmetry forbids piezoelectricity.", "A separate calculation in HSE06, on the structure that is given, gave a mean electronic permittivity of 4.78. HSE06 was usually the nearer to measurement in our tests on magnets, so this record's electronic permittivity and indices may be too high by more than its known error says. But with so narrow a gap HSE06's can be far off too.", "The remaining notes are on the crystal's structure and ground state.", "Without a U, the gap in r²SCAN of a compound with moments on an open d shell can be several times too narrow."]}, "run_times": {"this_property": ["PBEsol+U single point (20 atoms, 36 k-points, spin-polarised): 13 s on 4 vCPUs (AMD EPYC).", "PBEsol+U single point, 2 runs (20 atoms, spin-polarised): 30 s (120 k-points) and 35 s (144 k-points) on 16 vCPUs (Intel Xeon).", "PBEsol+U relaxation (20 atoms, 60 k-points, spin-polarised, 7 steps): 76 s on 16 vCPUs (Intel Xeon).", "PBEsol+U single point with band energies, 3 runs (20 atoms, 120 k-points, spin-polarised): from 17 s (bands at 22 k-points) to 66 s (bands at 145 k-points) on 16 vCPUs, summing to 1.7 min.", "PBEsol+U DFPT Γ-point phonons, permittivity and Born charges with their ground state (20 atoms, 120 k-points, 480-point k-mesh for the field's response in a reduced basis, spin-polarised): 45 min on 32 vCPUs (AMD EPYC).", "Together these used 25 vCPU-hours."]}}